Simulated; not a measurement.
{"formula": "ScTiIr2", "space_group": "P4/mmm", "property": "plasma frequency and Fermi velocity", "method": {"name": "r²SCAN", "program": "The DFT code and BoltzTraP2 26.3.1", "known_error": "In our tests on 28 metals, its plasma frequencies missed the measured ones by 13% in the median and were mostly too high, most of all in the magnets Fe and FeSn, at 1.7 and 2.6 times the measured."}, "notes": ["BoltzTraP2 interpolated the bands from 1904 irreducible k-points. The sums over the Fermi surface are at 300 K, without spin–orbit coupling. The plasma frequency is Drude's, unscreened. All electrons are taken to have one mean free path λ, which isn't calculated. Correlations that make electrons heavier are left out."], "structure": {"cell": {"a": 3.029, "c": 6.888}, "sites": [["Sc", "1a", 0, 0, 0], ["Ti", "1b", 0, 0, 0.5], ["Ir", "2h", 0.5, 0.5, 0.2718]], "relaxed_in": "r²SCAN", "starting_structure": "a calculated one from the Alexandria database"}, "values": {"plasma_frequency_eV": 4.81, "rms_fermi_velocity_1e5_m_per_s": 5.34, "resistivity_times_mean_free_path_1e-16_ohm_m2": 11.9, "lowest_plasma_frequency_eV": 3.5, "highest_plasma_frequency_eV": 6.69, "resistivity_times_mean_free_path_along_best_axis_1e-16_ohm_m2": 5.93, "resistivity_times_mean_free_path_along_worst_axis_1e-16_ohm_m2": 23.9}, "ground_state": {"method": "r²SCAN", "program": "dft", "energy_above_hull_meV_per_atom": 13, "magnetic_order": "none"}, "notes_on_the_results": {"notes": ["The plasma frequency is 3.50 eV in the ab plane and 6.69 along c, with a root mean square of 4.81. On their own k-mesh, these sums have 0.49 states per eV and atom at the Fermi level.", "The resistivity times λ is 23.9 × 10⁻¹⁶ Ω m² in the ab plane and 5.93 along c, with a harmonic mean of 11.9."]}, "run_times": {"this_property": ["r²SCAN single point with band energies, 6 runs (4 atoms, 648 k-points): from 7 s (bands at 320 k-points) to 12 s (bands at 720 k-points) on 4 vCPUs (AMD EPYC), summing to 60 s.", "r²SCAN single point with band energies (4 atoms, 648 k-points, bands at 1,904 k-points): 11 s on 16 vCPUs (AMD EPYC).", "BoltzTraP2, band interpolation and Boltzmann transport, 4 runs (4 atoms, 5 bands): from 11 s (126 irreducible k-points) to 43 s (1,904 irreducible k-points) on 4 vCPUs (AMD EPYC), summing to 83 s.", "Together these used 12 vCPU-minutes."]}}